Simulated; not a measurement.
{"formula": "AuGaSn3", "space_group": "C2/c", "property": "electric field gradients and quadrupole couplings", "method": {"name": "r²SCAN", "program": "dft", "known_error": "These runs use's own PAW data, which differ from the ground state's."}, "notes": ["The gradients are for atoms at rest. Vzz is the tensor's principal value of largest size. A coupling is the size of eQVzz/h, for the isotope's tabulated quadrupole moment Q (Stone, IAEA, INDC(NDS)-0833, 2021). A site's number counts its element's sites in the structure's order.", "Spin–orbit coupling is left out, which can move the gradients at and beside Au and Sn. In our tests it moved some heavy elements' by next to nothing, and Bi's in Bi₂Se₃ by over half.", "The remaining notes are on the crystal's structure and ground state.", "r²SCAN puts grey tin, the reference for Sn, about 0.1 eV per atom too far below white tin, the metal (against the real difference in Mehl et al., arXiv:2010.07168). So a metal's formation energy can be about 0.1 eV too high for each Sn atom, as our fit to measured intermetallics also finds, with a wide scatter. That changes its energy above the hull only where elemental Sn is a competing phase."], "caution": "Some of these results are doubtful; see the notes after them.", "structure": {"cell": {"a": 12.166, "b": 6.666, "c": 12.371, "beta": 106.23}, "sites": [["Au", "4c", 0.25, 0.25, 0], ["Au", "4e", 0, 0.2401, 0.25], ["Ga", "8f", 0.1065, 0.0705, 0.6679], ["Sn", "8f", 0.0291, 0.2768, 0.0225], ["Sn", "8f", 0.1529, 0.4269, 0.7928], ["Sn", "8f", 0.218, 0.1192, 0.3917]], "relaxed_in": "r²SCAN", "starting_structure": "a calculated one from the Alexandria database"}, "values": {"sites": {"Au1": {"Vzz_1e21_V_per_m2": -7.34, "asymmetry": 0.85, "Vzz_axis": "at 54° to its shortest bond (to Sn)", "isotope": "197Au", "quadrupole_coupling_size_MHz": 97.1, "highest_NQR_line_MHz": 54.1}, "Au2": {"Vzz_1e21_V_per_m2": 3.34, "asymmetry": 0.89, "Vzz_axis": "at 52° to its shortest bond (to Ga)", "isotope": "197Au", "quadrupole_coupling_size_MHz": 44.2, "highest_NQR_line_MHz": 24.9}, "Ga": {"Vzz_1e21_V_per_m2": 4.72, "asymmetry": 0.23, "isotope": "69Ga", "quadrupole_coupling_size_MHz": 19.5, "highest_NQR_line_MHz": 9.83}, "Sn1": {"Vzz_1e21_V_per_m2": -4.73, "asymmetry": 0.99}, "Sn2": {"Vzz_1e21_V_per_m2": -2.89, "asymmetry": 1.0}, "Sn3": {"Vzz_1e21_V_per_m2": 4.95, "asymmetry": 0.71}}}, "ground_state": {"method": "r²SCAN", "program": "dft", "energy_above_hull_meV_per_atom": 123, "magnetic_order": "none"}, "notes_on_the_results": {"notes": ["At Au2, a coarser mesh of k-points changes the gradient by 10%.", "By Löwdin's projections in the DFT code, Au1's d orbitals hold 9.57 electrons, and dxy + dx²−y² − (dxz + dyz)/2 − dz² is +0.03, with z along the axis of Vzz; Au2's d orbitals hold 9.56 electrons, and dxy + dx²−y² − (dxz + dyz)/2 − dz² is −0.02, with z along the axis of Vzz. These counts move charge from anions to cations, so they compare only between sites with like neighbours, and to about 0.03 electron. A positive imbalance makes Vzz more positive, but uneven p orbitals, which aren't counted, often outweigh it.", "The gradient at Au1 and Au2 is less sure than the known error says. Those of linear gold(I) were 11 to 38% too small, and those of square-planar gold(III) up to 1.9 mm/s off, most of all where the measured one is near zero.", "At Ga, Sn1, Sn2 and Sn3, a coarser mesh of k-points may change the gradient by up to a quarter, or by 0.04 × 10²¹ V/m² where it is small.", "Where the asymmetry is near 1, Vzz's sign and axis say little."]}, "run_times": {"this_property": ["r²SCAN single point with electric field gradients (20 atoms, 420 k-points): 48 s on 16 vCPUs (Intel Xeon).", "r²SCAN single point with electric field gradients on a coarser k-mesh as a check (20 atoms, 192 k-points): 2.3 min on 4 vCPUs (Intel Xeon).", "r²SCAN single point (20 atoms, 192 k-points): 51 s on 16 vCPUs (Intel Xeon).", "Together these used 36 vCPU-minutes."]}}